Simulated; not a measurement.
{"formula": "BaZn2Al2", "space_group": "I4/mmm", "property": "surface energy and work function", "of": {"face": "(0 0 1)", "termination": "half a plane of Ba, with Zn at 1.40 Å beneath it as cut"}, "method": {"name": "r²SCAN on a slab", "program": "dft", "known_error": "In our r²SCAN tests, work functions were 0.2 eV too low on average and up to 0.7 (37 faces of 16 crystals), and five elements' mean surface energies within 21% of measurement; compounds' are untested."}, "notes": ["The surface stress is rough: in our test on one face of a metal, it went from 0.8 to 1.9 N/m with the mesh and the thickness.", "The cut leaves half of one plane on each side, and a face that ends in a whole plane can have very different values.", "The cut breaks 21.0 Ba–Al (3.64 Å), 21.0 Ba–Zn (3.39 Å) and 5.3 Zn–Zn (2.80 Å) bonds per nm², for the two new faces together.", "The slab is bare and stoichiometric. A learned potential (PET-OMat) chose its cut and starting positions, from which r²SCAN relaxed it. A reconstruction may have been missed, and no other thickness was tried."], "structure": {"cell": {"a": 4.362, "c": 11.664}, "sites": [["Ba", "2a", 0, 0, 0], ["Zn", "4e", 0, 0, 0.3798], ["Al", "4d", 0, 0.5, 0.25]], "relaxed_in": "r²SCAN", "starting_structure": "a calculated one from the Open Quantum Materials Database", "slab": {"atoms": 30, "thickness_A": 17.5, "surface_cell": {"a": 6.17, "b": 6.17, "gamma": 90.0}}}, "values": {"surface_energy_J_per_m2": 0.97, "work_function_eV": 1.65, "tensile_surface_stress_averaged_over_directions_N_per_m": 0.4, "outer_atoms_move_out_from_slab_middle_A": {"Ba": -0.15}}, "ground_state": {"method": "r²SCAN", "program": "dft", "energy_above_hull_meV_per_atom": 3, "magnetic_order": "none"}, "notes_on_the_results": {"notes": ["Another cut of this face gives 0.95 J/m², as the mean of its two sides."]}, "run_times": {"this_property": ["The learned potential PET-OMat, first guess at the structure, which DFT may not use (5 atoms): 8 s on 4 vCPUs (AMD EPYC).", "The learned potential PET-OMat, screening and relaxations of candidate slabs, 3 runs (at most 112 atoms): from 25 s (1 face) to 2.2 min (13 faces) on 16 vCPUs, summing to 3.0 min.", "r²SCAN relaxation in a fixed cell, 5 runs (cell with vacuum): from 26 s (15 atoms, 81 k-points, 4 steps) to 92 s (40 atoms, 30 k-points, 4 steps) on 16 vCPUs (Intel Xeon), summing to 5.4 min.", "r²SCAN single point, 7 runs: from 23 s (10 atoms, 972 k-points) to 2.2 min (40 atoms, 63 k-points, cell with vacuum) on 16 vCPUs (Intel Xeon), summing to 6.7 min.", "r²SCAN single point, 3 runs (5 atoms): from 29 s (2,028 k-points) to 48 s (1,944 k-points) on 4 vCPUs (AMD EPYC), summing to 1.9 min.", "Together these used 4.1 vCPU-hours.", "These runs were for 5 cuts of its faces together."]}}